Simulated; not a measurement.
{"formula": "Cr2UO6", "space_group": "P-31m", "property": "electronic permittivity and Born charges", "method": {"name": "HSE06 perturbation theory, with the ions held, on the structure from r²SCAN+U (U = 1 eV on Cr and 1 eV on uranium), in its magnetic order", "program": "dft", "known_error": "In our tests of HSE06 on 15 magnetic insulators, beside four in which it gave no value or didn't finish, the electronic permittivity was typically 6% from the measured one, and no crystal's mean error was much over 10%, except in two compounds of Eu, whose values were 20 and 51% too high."}, "notes": ["The indices and the reflectance, at normal incidence, hold well below the gap and above the vibrations, and the polarisability is by Clausius and Mossotti's relation. A single permittivity is a mean over directions, and the single index and the reflectance follow from the mean electronic permittivity. The principal indices are listed lowest first, and the birefringence is their spread.", "Tensors have x along a and y in the plane of a and b, and a Born tensor is that of the atom at its site's listed position, with a row for each direction of the field.", "The structure's stability wasn't tested in HSE06.", "The values leave out spin–orbit coupling.", "The remaining notes are on the crystal's structure and ground state.", "The measured crystal that matches it was made under high pressure, and may be only metastable at normal pressure.", "In our tests on oxides, the gap in r²SCAN with a U missed measured ones by 0.5 eV on average, and was about as often too wide as too narrow.", "With spin–orbit coupling a gap in r²SCAN+U is usually too narrow, so it needn't be nearer the real one than the gap without.", "r²SCAN+U can choose the wrong magnetic order, or give one to a crystal that really has none."], "caution": "Some of these results are doubtful; see the notes after them.", "structure": {"cell": {"a": 4.991, "c": 4.651}, "sites": [["Cr", "2c", "1/3", "2/3", 0], ["U", "1b", 0, 0, 0.5], ["O", "6k", 0.3405, 0, 0.2343]], "relaxed_in": "r²SCAN+U (U = 1 eV on Cr and 1 eV on uranium)", "starting_structure": "a measured one from the Crystallography Open Database"}, "values": {"electronic_permittivity": 5.87, "refractive_index": 2.42, "principal_refractive_indices": [2.4, 2.4, 2.469], "birefringence": 0.069, "reflectance_below_the_gap": 0.173, "electronic_polarisability_Å3_per_formula_unit": 14.8, "electronic_permittivity_tensor": [[5.76, 0, 0], [0, 5.76, 0], [0, 0, 6.1]], "born_charges_e": [{"site": "Cr", "mean": 3.59, "tensor": [[3.63, 0, 0], [0, 3.63, 0], [0, 0, 3.51]]}, {"site": "U", "mean": 7.47, "tensor": [[7.01, 0, 0], [0, 7.01, 0], [0, 0, 8.39]]}, {"site": "O", "mean": -2.44, "tensor": [[-2.89, 0, 1.69], [0, -1.86, 0], [1.93, 0, -2.57]]}]}, "ground_state": {"method": "r²SCAN+U", "program": "dft", "energy_above_hull_meV_per_atom": 0, "magnetic_order": "antiferromagnetic"}, "notes_on_the_results": {"notes": ["Where the gap without exact exchange is narrow or closed, as it is here, HSE06's electronic permittivity can be far off."]}, "run_times": {"this_property": ["HSE06 single point (18 atoms, 48 k-points, spin-polarised): 2.3 min on 16 vCPUs (AMD EPYC).", "HSE06 DFPT permittivity and Born charges with their ground state (18 atoms, 48 k-points, spin-polarised): 9.6 min on 32 vCPUs (AMD EPYC).", "Together these used 5.7 vCPU-hours."]}}